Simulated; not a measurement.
{"formula": "Ba2CaYTe4", "space_group": "P2/m", "property": "optical response and colour of a metal", "method": {"name": "r²SCAN+rVV10", "program": "dft", "known_error": "In our tests on 21 metals, its reflectance near 633 nm missed the measured one by 4 percentage points in the median, but by 19 to 28 in copper, TiN and AuAl₂, and in an earlier test by 38 in VN."}, "notes": ["The spectrum is that of independent particles, without local fields or spin–orbit coupling. The free electrons' damping isn't calculated, but taken as 0.1 eV. The transitions between bands are smeared by 0.1 eV, and their lifetimes, which would smooth peaks and dips, are left out.", "A reflectance is a flat surface's at normal incidence, and the colour is that of its mirror reflection in daylight. They and ε are means over polarisations. The film is free-standing and has that mean ε, and the sunlight is AM1.5G. The sphere is far smaller than the wavelength, and a value for a range is a mean over photon energy.", "The lowest plasmon is taken as the first energy at which ε₁ rises through zero with an ε₂ under 2, or under 5 if that zero is sharp. The strongest peak of energy loss can lie far higher."], "values": {"unscreened_plasma_energy_of_free_electrons_eV": 2.95, "least_unscreened_plasma_energy_over_polarisations_eV": 2.8, "polarisation_of_plasmon_and_onset": "none, as they are those of the mean ε", "lowest_plasmon_eV": 1.19, "interband_onset_eV": null, "width_of_clear_window_above_plasmon_eV": 1.56, "reflectance_percent": {"450 nm": 25, "550 nm": 17, "633 nm": 14, "650 nm": 13}, "permittivity_at_633_nm": {"ε1": 4.6, "ε2": 0.49}, "interband_ε2": {"0.5 eV": 0.27, "0.75 eV": 1.8, "1 eV": 0.72, "1.25 eV": 0.44, "1.5 eV": 0.38, "2 eV": 0.35, "3 eV": 3.6, "5 eV": 8.5}, "colour_CIELAB": {"L*": 48, "a*": 0, "b*": -14, "C*": 14}, "sunlight_absorbed_by_an_opaque_piece_percent": 74, "daylight_through_a_10_nm_film_percent": 89, "width_of_hyperbolic_range_eV": 0.0, "absorption_of_a_small_sphere_in_water_um2_per_um3": {"400 to 700 nm": 2.2, "700 to 1350 nm": 13}, "mean_interband_ε2_from_800_to_2500_nm": 0.74}, "structure": {"cell": {"a": 8.011, "b": 4.613, "c": 8.191, "beta": 108.94}, "sites": [["Ba", "1a", 0, 0, 0], ["Ba", "1e", 0.5, 0.5, 0], ["Ca", "1f", 0, 0.5, 0.5], ["Y", "1g", 0.5, 0, 0.5], ["Te", "2m", 0.2446, 0, 0.7194], ["Te", "2n", 0.2647, 0.5, 0.282]], "relaxed_in": "r²SCAN+rVV10", "starting_structure": "a calculated one from the Alexandria database"}, "ground_state": {"method": "r²SCAN+rVV10", "program": "dft", "energy_above_hull_meV_per_atom": 27, "magnetic_order": "none"}, "notes_on_the_results": {"notes": ["The free electrons' plasma energy is 2.95 eV (3.1 along b, 3.0 at 39° from c and 2.8 at 21° from a). With the transitions between bands, the lowest plasmon lies at 1.19 eV, where the mean ε₁ rises through zero and ε₂, with the free electrons' part, is 1.0.", "Up to 8 eV, the mean ε₂ of the transitions between bands has local peaks of 1.8 at 0.8 eV and 8.5 at 5.1 eV. It is already over 1 at 0.3 eV, the lowest energy that is looked at, so no onset is given. But it falls under 1 higher up. Counting only energies below 5 eV, it stays there longest from 0.91 eV, and that stretch ends at 2.75 eV. It stays under 1 from the plasmon up to 2.75 eV, which is a clear window of 1.56 eV.", "Between 0.5 and 5 eV, a small sphere of it in water absorbs with its most prominent peak at 0.98 eV, where its cross-section for each volume is 58 μm² per μm³ and ε is −3.6 + 1.3i for the polarisation that absorbs most. The sphere's plasmon needs ε₁ near −3.5 and a small ε₂.", "From 6.38 eV to 6.56 eV, ε₁ is negative for one polarisation and positive for another, and that is the widest of several such stretches. But to count as hyperbolic it has to be larger in size than ε₂ in both, and no such range is 0.05 eV wide. Within that stretch it comes nearest at 6.50 eV, where ε is −0.41 + 7.1i along b and 0.44 + 7.5i along a."]}, "run_times": {"this_property": ["r²SCAN+rVV10 single point with independent-particle optics (8 atoms, 240 k-points, 120-point k-mesh for the optics, 150 bands, k·p interpolation between the k-points): 39 s on 16 vCPUs (AMD EPYC)."]}}